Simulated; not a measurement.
{"formula": "SrLaBi2S6", "space_group": "P2_1/c", "property": "band gap under pressure", "method": {"name": "r²SCAN+rVV10, from cells of slightly less and more volume with the shape and atoms relaxed, at 0 K", "program": "dft", "known_error": "In our tests of r²SCAN on nine mostly stiff crystals without moments, the gap's dE/d ln V was on average 1.0 eV from the measured one and its dE/dP 7 meV per GPa, though a soft crystal's error per GPa can be many times that."}, "notes": ["The slopes leave out spin–orbit coupling, which can change them.", "The remaining notes are on the crystal's structure and ground state.", "Without spin–orbit coupling, the gap in r²SCAN+rVV10 of a compound of Pb, Bi or Po can be far wider than the real one, as it is in PbTe and Bi₂Te₃.", "With spin–orbit coupling a gap in r²SCAN+rVV10 is usually too narrow, so it needn't be nearer the real one than the gap without."], "caution": "Some of these results are doubtful; see the notes after them.", "values": {"gap_slope_with_pressure_meV_per_GPa": null, "gap_slope_with_log_volume_eV": null, "least_direct_gap_slope_with_log_volume_eV": null, "hydrostatic_bulk_modulus_GPa": 53.1}, "structure": {"cell": {"a": 4.177, "b": 14.772, "c": 16.105, "beta": 92.93}, "sites": [["Sr", "4e", 0.2079, 0.2216, 0.328], ["La", "4e", 0.1857, 0.1254, 0.5914], ["Bi", "4e", 0.2531, 0.6284, 0.4704], ["Bi", "4e", 0.2805, 0.5158, 0.7009], ["S", "4e", 0.1561, 0.5428, 0.2008], ["S", "4e", 0.1864, 0.085, 0.9102], ["S", "4e", 0.2342, 0.1749, 0.1331], ["S", "4e", 0.2866, 0.7093, 0.0288], ["S", "4e", 0.2997, 0.6717, 0.7779], ["S", "4e", 0.3431, 0.0118, 0.4473]], "relaxed_in": "r²SCAN+rVV10", "starting_structure": "a guess, made by putting other elements into another crystal's structure, and relaxing or resizing it with learned potentials"}, "ground_state": {"method": "r²SCAN+rVV10", "program": "dft", "energy_above_hull_meV_per_atom": 0, "band_gap_eV": 0.93, "band_gap_with_spin_orbit_eV": 0.65, "magnetic_order": "none"}, "notes_on_the_results": {"notes": ["With 2% less and more volume (steps of 0.02 in ln V), and the shape and atoms relaxed, the pressure changes by +1.13 and −0.99 GPa, which is a bulk modulus of 53.1 GPa. Each 1% of volume changes a by 0.40%, b by 0.36% and c by 0.24%, and the angles too.", "The r²SCAN+rVV10 gap changes by −48 meV when squeezed and by +65 meV when stretched. Those make no single slope. The squeezed side alone gives a dE/d ln V of 2.40 eV and the stretched side 3.23, and neither counts as a result.", "The least direct gap changes by −48 meV when squeezed and by +62 meV when stretched. Those make no single slope. The squeezed side alone gives a dE/d ln V of 2.39 eV and the stretched side 3.12, and neither counts as a result.", "The remaining notes are on the crystal's structure and ground state.", "The ground state's band edges weren't searched for again with spin–orbit coupling, so its gap with that may be too wide."]}, "run_times": {"this_property": ["r²SCAN+rVV10 relaxation in a fixed cell, 7 runs (40 atoms, 40 k-points): from 34 s (4 steps) to 1.8 min (6 steps) on 16 vCPUs, summing to 7.2 min.", "r²SCAN+rVV10 single point with band energies, 3 runs (40 atoms, bands at 24 k-points): from 16 s (10 k-points) to 50 s (28 k-points) on 16 vCPUs, summing to 89 s.", "Together these used 2.3 vCPU-hours."]}}